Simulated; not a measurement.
{"formula": "Sr2HfZrAs4", "space_group": "P2/m", "property": "orbital make-up of the electronic states", "method": {"name": "r²SCAN, with Löwdin's projections of the states", "program": "our DFT code", "known_error": "In our tests on 61 crystals, our DFT code and VASP agreed within 0.05 eV on a centre and 1 point on a share nine times in ten, but another choice of orbitals often changes a share by 10 to 60% of itself, and typically moves a centre by 0.1 eV, or by 0.3 for an early metal's d and 0.7 for a metal's p."}, "notes": ["Our DFT code projects the states on free atoms' orbitals, made orthogonal by Löwdin's method, and our own script averages over energy, so counts and shares are approximate.", "A shell's centre is the mean energy of the middle 80% of its filled states, over all its element's atoms, and its marks are the means around their 10% and 90% points. Its count includes its share of the bonds, so a formally empty shell has one too.", "Energies are from the Fermi level, and states are counted down to −17 eV. A shell may have gaps between its marks, so its centre is a mean and needn't be a level. Weight in a distant band can pull a mark far out, and the centre too.", "Densities of states are of both spins, and are converged to about 5%, except beside narrow peaks and in dips. Those at the Fermi level are averaged over about 0.1 eV, so beside a steep edge they take in its tail.", "The rest of the states lies in shells that aren't named, such as most elements' outer s, or in no orbital, as between the atoms. Most metals' empty p shells aren't projected on, so their neighbours' counts and shares take in part of that weight.", "The empty d shell of Sr is projected on for the shares, and not for the counts.", "The d shell of Sr is wide enough to take in part of the neighbours' states, so its weight at the Fermi level can be too high.", "These states are calculated without spin–orbit coupling, which would split Hf 5d."], "values": {"filled_shells": {"Hf 5d": {"electrons_per_atom": 2.7, "centre_eV": null, "lower_mark_eV": null, "upper_mark_eV": -1.5}, "Zr 4d": {"electrons_per_atom": 2.7, "centre_eV": null, "lower_mark_eV": null, "upper_mark_eV": -1.3}, "As 4s": {"electrons_per_atom": 1.6, "centre_eV": -10.48, "lower_mark_eV": -11.1, "upper_mark_eV": -9.1}, "As 4p": {"electrons_per_atom": 4.3, "centre_eV": -2.41, "lower_mark_eV": -3.9, "upper_mark_eV": -1.0}}, "states_at_the_fermi_level_per_eV_per_atom": 0.1, "mean_states_per_eV_per_atom_in_ranges_from_the_fermi_level": {"−1.5 to 0 eV": 0.41, "−0.3 to 0 eV": 0.098, "0 to 0.3 eV": 0.11, "0 to 1.5 eV": 0.34}, "shares_at_the_fermi_level_percent": {"As 4p": 41, "Zr 4d": 21, "Sr 4d": 19, "Hf 5d": 15, "the rest": 3}, "states_at_the_fermi_level_per_eV_per_atom_of_its_element": {"Sr 4d": 0.08, "Hf 5d": 0.13, "Zr 4d": 0.18, "As 4s": 0.001, "As 4p": 0.085}}, "structure": {"cell": {"a": 6.98, "b": 4.029, "c": 7.429, "beta": 108.24}, "sites": [["Sr", "1a", 0, 0, 0], ["Sr", "1e", 0.5, 0.5, 0], ["Hf", "1f", 0, 0.5, 0.5], ["Zr", "1g", 0.5, 0, 0.5], ["As", "2m", 0.2351, 0, 0.7111], ["As", "2n", 0.2606, 0.5, 0.2878]], "relaxed_in": "r²SCAN", "starting_structure": "a calculated one from the Alexandria database"}, "ground_state": {"method": "r²SCAN", "program": "our DFT code", "energy_above_hull_meV_per_atom": 0, "magnetic_order": "none"}, "notes_on_the_results": {"notes": ["Part of Hf 5d lies far down, among the s bands, which pull its lower mark down to −8.8 eV, and can pull its centre too, which comes out at −3.07 eV, so neither is given as a value.", "Part of Zr 4d lies far down, among the s bands, which pull its lower mark down to −7.7 eV, and can pull its centre too, which comes out at −2.78 eV, so neither is given as a value.", "Within 1.5 eV of the Fermi level the density of states, per eV and atom and averaged over about 0.1 eV, is highest (0.77) at −1.40 eV. Within 1.5 eV of the Fermi level it is lowest (0.087) at −0.05 eV."]}, "run_times": {"this_property": ["Our DFT code, r²SCAN single point with density of states, 2 runs (8 atoms, 270 k-points, 1,600-point k-mesh for the density of states): 37 to 54 s each on 16 vCPUs (AMD EPYC).", "Of these, the runs added for the analysis of the shells (methods run: r²SCAN) used 14 vCPU-minutes.", "Of these, the runs added for the analysis of the Fermi level (methods run: r²SCAN) used 9.9 vCPU-minutes.", "A calculation may also rest on runs that weren't added for it."]}}